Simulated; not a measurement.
{"formula": "Tl2PbPuF8", "space_group": "Pmmm", "property": "refractive index and optical absorption", "method": {"name": "r²SCAN by independent particles, moved to HSE06's gap, without excitons, local fields, phonons or spin–orbit coupling", "program": "dft", "known_error": "We have no test on magnets, and in our tests on 54 other crystals with direct gaps over 1.2 eV, it missed the refractive index measured below the gap by 3% on average."}, "notes": ["Spin–orbit coupling, which is left out, splits a partly filled f shell, and may change the gap and this spectrum markedly.", "The onsets share the error of HSE06's gap. We have no test on such magnets, and in our tests on four magnetic dioxides of actinides HSE06 missed the measured gap by 0.3 eV on average.", "The remaining notes are on the crystal's structure and ground state.", "A partly filled 5f shell has several states in r²SCAN, and a calculation can end in one that is up to 0.1 eV per atom above the lowest, with another gap and another ranking of the magnetic orders.", "r²SCAN puts the filled 5f levels of plutonium too high and the empty ones too low, so the real gap may be much wider than r²SCAN's, as it was by 1.5 to 2 eV in our tests of three dioxides.", "r²SCAN can choose the wrong magnetic order, or give one to a crystal that really has none."], "caution": "The crystal's structure or ground state is in some doubt; see the notes after the results.", "structure": {"cell": {"a": 3.996, "b": 6.602, "c": 8.246}, "sites": [["Tl", "2q", 0, 0, 0.2419], ["Pb", "1f", 0.5, 0.5, 0], ["Pu", "1h", 0.5, 0.5, 0.5], ["F", "2m", 0, 0.2705, 0], ["F", "2n", 0, 0.3159, 0.5], ["F", "4v", 0.5, 0.3038, 0.2833]], "relaxed_in": "r²SCAN", "starting_structure": "a calculated one from the Alexandria database"}, "values": {"refractive_index_at_long_wavelengths": 1.77, "electronic_permittivity": 3.15, "refractive_index_at_589_nm": 1.82, "refractive_index_at_589_nm_by_polarisation": {"along a": 1.81, "along b": 1.81, "along c": 1.82}, "birefringence_at_long_wavelengths": 0.013, "birefringence_at_589_nm": 0.009, "abbe_number": null, "onset_of_direct_absorption_at_1_per_μm_eV": 2.84, "onset_above_band_gap_eV": 0.12, "onset_of_direct_absorption_at_10_per_μm_eV": 5.33, "direct_absorption_at_589_nm_per_μm": 0, "efficiency_of_an_ideal_solar_cell_0.5_μm_thick_by_direct_absorption_percent": 4.8}, "ground_state": {"method": "r²SCAN", "program": "dft", "energy_above_hull_meV_per_atom": 25, "magnetic_order": "antiferromagnetic"}, "notes_on_the_results": {"notes": ["Every transition is moved up by 1.26 eV, which makes the least direct gap 2.73 eV, as in HSE06. That is also its band gap.", "The transition across r²SCAN's least direct gap is forbidden or nearly so: its Kane energy 2|p|²/m is under 0.01 eV. No transition at that point up to 3.0 eV higher has a mean Kane energy of 1 eV.", "Some polarisation reaches 1 per μm at 2.83 eV, and at 3.12 eV all of them do, a spread of 0.30 eV. By axis, it is first reached at 2.84 eV along a, 2.83 eV along b and 3.12 eV along c. In between, the strongest absorption falls back to 0.59 per μm, at 3.02 eV.", "Up to 10 eV, the mean ε₂, smoothed by 0.1 eV, has peaks of 0.36 at 3.2 eV, 2.9 at 6.7 eV, 4.0 at 8.1 eV and 4.2 at 9.8 eV.", "The mean index rises by 0.0379 from 656 to 486 nm, for an Abbe number of 21.5, which doesn't count, since the crystal absorbs at or near those wavelengths.", "Sunlight (AM1.5G) offers 3.7 mA/cm² above the band gap of 2.73 eV, of which a film 500 nm thick on a mirror, with no reflection at its front, absorbs 2.1. With only the radiative loss of a perfect absorber with that gap, a film's efficiency would be 4.8%.", "In a magnet one shift for all transitions is crude, and those within an ion's own shell, which colour many such crystals, are missing. With Tl, Pb and Pu, spin–orbit coupling could lower the edge by anything from almost nothing to about 1.2 eV, and no value from this spectrum is corrected for that. If p, d or f levels of Tl, Pb and Pu form a band edge, spin–orbit coupling mixes them, which can brighten a weak or forbidden transition, though not one that parity forbids, and can shrink the spread between polarisations. r²SCAN misplaces the f levels of Pu, so the transitions from or to them are unreliable.", "The remaining notes are on the crystal's structure and ground state.", "The ground state's moments on plutonium are the spins alone, without the orbital moments that spin–orbit coupling brings. The real moments on plutonium, and their order, may be quite different, or they may vanish."]}, "run_times": {"this_property": ["HSE06 single point with band energies (24 atoms, 3×3×3 k-mesh, bands at 5 k-points, spin-polarised): 12 min on 16 vCPUs (Intel Xeon).", "HSE06 single point with band energies (24 atoms, 3×3×3 k-mesh, bands at 5 k-points, spin-polarised): 5.2 min on 32 vCPUs (Intel Xeon).", "PBEsol+U single point, 2 runs (24 atoms, 9 k-points, spin-polarised): 26 s each on 4 vCPUs (Intel Xeon).", "PBEsol+U search for the lowest filling of the orbitals (24 atoms, 9 k-points, spin-polarised, light settings): 2.8 min on 4 vCPUs (Intel Xeon).", "r²SCAN single point with independent-particle optics, 2 runs (24 atoms, 120 k-points, spin-polarised): 80 s (1 k-point for the optics, 57 empty bands) and 18 min (110 empty bands, k·p interpolation between the k-points) on 16 vCPUs (Intel Xeon).", "Together these used 11 vCPU-hours."]}}